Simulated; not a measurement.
{"formula": "Ti2RuAl3", "space_group": "P6_3/mmc", "property": "magnetic ground state among collinear orders", "method": {"name": "r²SCAN", "program": "dft", "known_error": "On metals with no moment on V to Ni or in an f shell in our tests, it told rightly whether a magnet has a net moment or is an antiferromagnet in 4 of 7, gave moments to 7 of 18 that have no magnetic order, and made weak magnets' moments several times too large. Its competing phases and elements may have used any of our builds. Put on one zero, their energies agreed within 0.13 meV per atom in nine of ten, but about one magnetic run in fifty ended in another state."}, "notes": ["The moments are spins alone, and a site's is that within a sphere whose radius is about 0.4 of its atom's shortest bond.", "The polarisation is averaged over about 0.1 eV."], "caution": "Some of these results are doubtful; see the notes after them.", "values": {"magnetic_order": "ferromagnetic", "kind_of_order_is_decided_in_this_method": true, "net_moment_μB_per_formula_unit": 0.63, "magnetisation_T": 0.079, "site_moments_μB": {"Ti": 0.29, "Ru": -0.03}, "spin_polarisation_at_fermi_level_percent": 52, "list_of_orders": [{"order": "parallel spins", "energy_meV_per_magnetic_atom": 0}, {"order": "no moments", "energy_meV_per_magnetic_atom": 6.0}]}, "structure": {"cell": {"a": 5.111, "c": 8.18}, "sites": [["Ti", "4f", "1/3", "2/3", 0.0561], ["Ru", "2a", 0, 0, 0], ["Al", "6h", 0.8323, 0.6646, 0.25]], "relaxed_in": "r²SCAN", "starting_structure": "a calculated one from the Alexandria database"}, "ground_state": {"method": "r²SCAN", "program": "dft", "energy_above_hull_meV_per_atom": 64}, "notes_on_the_results": {"notes": ["By their coarse meshes of k-points, the list's energies can be several meV off.", "DFT often gives a metal weak moments that the real one lacks, so this one's may not be real.", "This is the lowest state found from seven collinear starts. The list's distances and energies, per Ti, are from rougher runs with fewer k-points, on the structure relaxed from parallel spins. With the full k-points, and relaxed only where that promised a gain, the best other state lies 6.3 meV per Ti higher."]}}